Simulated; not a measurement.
{"material": "amorphous Y₀.₈Ba₀.₂O₁.₄ on 4H-SiC", "family": "amorphous insulators on GaN and silicon carbide", "design": {"channel": "4H-SiC", "host": "Y", "guest": "Ba", "share": 0.2, "nitrogen": 0}, "what": "one cell of amorphous Y₀.₈Ba₀.₂O₁.₄", "formula": "Ba8Y32O56", "method": "Quenched from the melt with the learned potential PET-MAD, which also gave the vibrations, and relaxed with its cell in r²SCAN (our DFT code). The gap with vibrations is from one snapshot, so its difference from the gap at rest is noisy. A gap is at Γ. It passes over one filled level for every 20 anions, and up to as many empty ones that are spread over fewer than ten atoms. The optical permittivity is from r²SCAN in VASP.", "check_against_measurements": {"summary": "Barriers for holes were compared with 18 photoemission values from three groups, mostly of simple oxides on GaN. A change of insulator within one group's values was 0.63 eV off, against 1.03 eV for predicting no change, but among the metal oxides alone it was hardly better than predicting no change. Barriers for electrons failed the same check (1.6 eV off, no better than no change), and oxynitrides, the interface's own dipole and the other properties are unchecked.", "properties": {"barrier for holes": {"bar": "missed, with an error in a change of 0.63 eV, where 0.5 was allowed and predicting no change gives 1.03", "least_change_taken_as_resolved": "0.65 eV"}}, "failed": {"barrier for electrons": "an error in a change of 1.63 eV, against a bar of 0.50 and 1.60 for predicting no change"}}, "known_limit": "Against 12 measured cases on GaN and SiC, ten of this method's conduction edges were within about 0.8 eV, as often high as low. MgO's was about 3 eV too low, and that of an oxide of Al and Ti 1.5 eV too high. So a change in the barrier for electrons between insulators was no better than predicting none.", "caveats": ["By our own rule, a cell is partly crystallised if its cations' strongest Bragg peak is over half a perfect crystal's. Glassy ones have 0.15 to 0.4 of it, and some lie between.", "The hybrid's gaps of these glasses can miss those of real films by about 2 eV either way. Silica's is 9.9 eV against a measured 8.9 (Afanas'ev and Stesmans, 2000), and MgO's barriers on GaN are 2.3 eV for holes and 0.1 for electrons, against a measured 1.2 and 2.8 (Supardan and colleagues, 2019)."], "quench_ps": 13.8, "partly_crystallised": false, "density_g_cm3": 4.908, "optical_permittivity_zz": 3.624, "gap_ev": {"r2scan": 3.664, "hse06": 4.597, "dielectric_dependent_pbe0": 5.548, "dielectric_dependent_pbe0_with_vibrations": 5.337}, "cations": {"Ba": {"anions_around": 4.875, "median_bond_angstrom": 2.639}, "Y": {"anions_around": 5.875, "median_bond_angstrom": 2.268}}, "largest_force_left_ev_angstrom": 0.061, "structure_from_learned_potential": {"lattice_angstrom": [[11.804, 0.0, 0.0], [0.0, 11.804, 0.0], [0.0, 0.0, 11.804]], "sites_fractional": [["O", 0.4262, 0.8697, 0.1976], ["Y", 0.2144, 0.1389, 0.7844], ["Y", 0.5255, 0.6474, 0.7895], ["O", 0.4023, 0.5716, 0.4336], ["Y", 0.722, 0.0769, 0.4037], ["Y", 0.2425, 0.8017, 0.2487], ["O", 0.497, 0.0436, 0.0243], ["O", 0.2804, 0.2079, 0.9838], ["O", 0.0841, 0.2065, 0.6492], ["O", 0.5681, 0.0591, 0.6943], ["Y", 0.5081, 0.8462, 0.0307], ["O", 0.8709, 0.4654, 0.218], ["Y", 0.1609, 0.3579, 0.0166], ["O", 0.5276, 0.4702, 0.7474], ["Y", 0.0984, 0.614, 0.7472], ["Ba", 0.9925, 0.3406, 0.3516], ["Y", 0.1699, 0.3644, 0.6075], ["O", 0.8461, 0.1773, 0.3032], ["Y", 0.6546, 0.3745, 0.8632], ["O", 0.1997, 0.9854, 0.6659], ["Y", 0.3065, 0.6718, 0.5578], ["Ba", 0.978, 0.9736, 0.6953], ["O", 0.1701, 0.3286, 0.8133], ["O", 0.1351, 0.727, 0.1122], ["O", 0.353, 0.0205, 0.8329], ["Y", 0.8197, 0.5366, 0.6768], ["O", 0.2769, 0.4873, 0.9553], ["O", 0.6402, 0.4339, 0.3067], ["Y", 0.8092, 0.7344, 0.8817], ["O", 0.3301, 0.8446, 0.9752], ["Ba", 0.5102, 0.7532, 0.3554], ["O", 0.588, 0.1898, 0.2152], ["O", 0.0083, 0.4569, 0.6552], ["O", 0.36, 0.3643, 0.211], ["O", 0.7648, 0.5353, 0.8692], ["O", 0.1402, 0.6532, 0.3452], ["O", 0.4854, 0.3182, 0.9298], ["O", 0.3537, 0.1153, 0.1976], ["Y", 0.0513, 0.8613, 0.0024], ["Y", 0.7273, 0.3045, 0.2179], ["Y", 0.2224, 0.9725, 0.491], ["Ba", 0.7932, 0.0492, 0.9708], ["O", 0.6941, 0.8378, 0.0022], ["O", 0.2628, 0.5172, 0.6748], ["O", 0.1011, 0.1965, 0.2474], ["Y", 0.7832, 0.814, 0.1706], ["O", 0.6804, 0.7221, 0.7441], ["Y", 0.4916, 0.1327, 0.8499], ["Y", 0.2797, 0.6633, 0.0092], ["O", 0.7462, 0.5695, 0.5099], ["O", 0.9821, 0.3696, 0.9537], ["O", 0.898, 0.669, 0.0458], ["O", 0.8877, 0.1376, 0.786], ["O", 0.9091, 0.8857, 0.8796], ["O", 0.8869, 0.7098, 0.2973], ["Y", 0.9706, 0.3011, 0.7751], ["Ba", 0.5244, 0.5234, 0.1265], ["O", 0.6529, 0.6773, 0.217], ["O", 0.6867, 0.942, 0.269], ["O", 0.6317, 0.2176, 0.5152], ["Ba", 0.6246, 0.8763, 0.6132], ["O", 0.315, 0.1269, 0.4557], ["O", 0.1555, 0.7293, 0.8775], ["O", 0.1597, 0.9507, 0.1578], ["Y", 0.8581, 0.4834, 0.0233], ["O", 0.7894, 0.0183, 0.5631], ["Ba", 0.99, 0.7495, 0.4804], ["Y", 0.4449, 0.2432, 0.0978], ["O", 0.9257, 0.6763, 0.7275], ["Y", 0.7601, 0.5736, 0.3251], ["O", 0.9198, 0.9395, 0.1248], ["O", 0.1393, 0.995, 0.9031], ["O", 0.668, 0.192, 0.8507], ["Y", 0.3561, 0.3972, 0.8124], ["O", 0.7847, 0.3514, 0.7122], ["Y", 0.286, 0.0231, 0.0342], ["O", 0.4107, 0.7557, 0.69], ["Y", 0.0172, 0.0342, 0.25], ["O", 0.7062, 0.3773, 0.0483], ["O", 0.3745, 0.2349, 0.706], ["O", 0.5375, 0.0044, 0.4387], ["O", 0.1233, 0.4626, 0.1752], ["Y", 0.2656, 0.2298, 0.3119], ["Y", 0.2696, 0.5127, 0.3016], ["Y", 0.7349, 0.1669, 0.6792], ["Y", 0.4711, 0.136, 0.5578], ["O", 0.3457, 0.6465, 0.1915], ["Ba", 0.5622, 0.4322, 0.5111], ["O", 0.3098, 0.8227, 0.4304], ["O", 0.1539, 0.7426, 0.6304], ["O", 0.2001, 0.3744, 0.424], ["Y", 0.0206, 0.6176, 0.1981], ["Y", 0.508, 0.0255, 0.252], ["O", 0.4786, 0.6675, 0.9631], ["Y", 0.2678, 0.862, 0.7904], ["O", 0.0633, 0.9447, 0.4053]]}, "structure_after_r2scan": {"lattice_angstrom": [[11.905, 0.32, 0.004], [0.32, 11.847, 0.1], [0.004, 0.1, 11.618]], "sites_fractional": [["O", 0.4296, 0.8669, 0.2037], ["Y", 0.2184, 0.1402, 0.7807], ["Y", 0.5351, 0.6459, 0.7905], ["O", 0.3979, 0.5658, 0.4346], ["Y", 0.7216, 0.0772, 0.3989], ["Y", 0.2419, 0.7997, 0.2475], ["O", 0.4992, 0.0388, 0.0298], ["O", 0.2854, 0.2108, 0.9835], ["O", 0.0825, 0.2095, 0.6452], ["O", 0.5722, 0.0575, 0.694], ["Y", 0.5095, 0.8364, 0.0363], ["O", 0.8691, 0.4561, 0.2207], ["Y", 0.1597, 0.3621, 0.0086], ["O", 0.523, 0.4719, 0.7469], ["Y", 0.1, 0.6149, 0.7544], ["Ba", 0.9866, 0.3328, 0.3653], ["Y", 0.1645, 0.3683, 0.6072], ["O", 0.8495, 0.1708, 0.3013], ["Y", 0.6522, 0.3729, 0.8634], ["O", 0.2072, 0.9859, 0.6632], ["Y", 0.302, 0.6694, 0.5602], ["Ba", 0.9857, 0.9784, 0.6954], ["O", 0.1696, 0.3284, 0.8085], ["O", 0.1326, 0.7304, 0.1098], ["O", 0.3587, 0.0186, 0.8353], ["Y", 0.8167, 0.542, 0.6789], ["O", 0.2609, 0.4962, 0.9393], ["O", 0.6429, 0.4366, 0.3096], ["Y", 0.8128, 0.7377, 0.8816], ["O", 0.3296, 0.8447, 0.983], ["Ba", 0.5075, 0.7426, 0.3634], ["O", 0.5941, 0.1859, 0.22], ["O", 0.0017, 0.4577, 0.6524], ["O", 0.3628, 0.3629, 0.2137], ["O", 0.7538, 0.5349, 0.8702], ["O", 0.1413, 0.6564, 0.3426], ["O", 0.4843, 0.3219, 0.9329], ["O", 0.3561, 0.1151, 0.2006], ["Y", 0.0565, 0.8718, 1.0], ["Y", 0.7276, 0.3022, 0.2208], ["Y", 0.2244, 0.9779, 0.4857], ["Ba", 0.7866, 0.0476, 0.9735], ["O", 0.6934, 0.84, 0.0007], ["O", 0.2564, 0.5147, 0.671], ["O", 0.0995, 0.1939, 0.2556], ["Y", 0.7857, 0.8119, 0.1699], ["O", 0.6853, 0.7209, 0.7418], ["Y", 0.4914, 0.1313, 0.8503], ["Y", 0.2798, 0.6641, 0.0072], ["O", 0.7354, 0.5764, 0.5109], ["O", 0.9812, 0.3735, 0.9493], ["O", 0.8938, 0.6618, 0.0462], ["O", 0.8865, 0.1408, 0.7859], ["O", 0.9097, 0.8869, 0.8795], ["O", 0.885, 0.7025, 0.299], ["Y", 0.9669, 0.3007, 0.7712], ["Ba", 0.5252, 0.5195, 0.1304], ["O", 0.6517, 0.6799, 0.2119], ["O", 0.6932, 0.94, 0.2712], ["O", 0.6312, 0.2167, 0.5116], ["Ba", 0.6389, 0.8773, 0.6061], ["O", 0.3137, 0.1309, 0.4596], ["O", 0.1584, 0.74, 0.8734], ["O", 0.1601, 0.954, 0.1574], ["Y", 0.853, 0.4809, 0.0255], ["O", 0.7938, 0.0172, 0.5617], ["Ba", 0.9902, 0.7575, 0.4778], ["Y", 0.4463, 0.2403, 0.1], ["O", 0.9252, 0.6721, 0.7351], ["Y", 0.7601, 0.5726, 0.3246], ["O", 0.9206, 0.9363, 0.1274], ["O", 0.1421, 0.0059, 0.902], ["O", 0.6632, 0.1916, 0.8482], ["Y", 0.3556, 0.3991, 0.8074], ["O", 0.7801, 0.3536, 0.7068], ["Y", 0.2887, 0.0257, 0.0383], ["O", 0.407, 0.7475, 0.6932], ["Y", 0.0132, 0.0379, 0.2502], ["O", 0.708, 0.3721, 0.0487], ["O", 0.3783, 0.2346, 0.7075], ["O", 0.5409, 0.0062, 0.4389], ["O", 0.1272, 0.4648, 0.1697], ["Y", 0.2624, 0.2322, 0.3113], ["Y", 0.2682, 0.5114, 0.3034], ["Y", 0.7344, 0.1674, 0.6775], ["Y", 0.4729, 0.1376, 0.5555], ["O", 0.3453, 0.6442, 0.1903], ["Ba", 0.5659, 0.4322, 0.5158], ["O", 0.3077, 0.8209, 0.4307], ["O", 0.1454, 0.7372, 0.6276], ["O", 0.1943, 0.3773, 0.4208], ["Y", 0.023, 0.6186, 0.1941], ["Y", 0.5139, 0.0198, 0.2489], ["O", 0.4789, 0.6637, 0.9636], ["Y", 0.2755, 0.8643, 0.7926], ["O", 0.0642, 0.949, 0.4071]]}, "run_times": ["r²SCAN and HSE06 on the channel's crystal in our DFT code (8 atoms): 8 s on 16 vCPUs (Intel Xeon).", "melt, quench and vibrations of the glass with PET-MAD, 6 runs (96 atoms): 862 to 2,388 s each on 4 vCPUs (AMD EPYC, Intel Xeon).", "r²SCAN relaxation of the glass in our DFT code, 6 runs (96 atoms): 106 to 555 s each on 16 vCPUs (AMD EPYC).", "levels of the glass in our DFT code, once with HSE06 and twice with dielectric-dependent PBE0, 6 runs (96 atoms): 224 to 591 s each on 16 vCPUs (AMD EPYC, Intel Xeon).", "melt and quench of the insulator on the channel with PET-MAD, 10 runs (264 atoms): 1,088 to 1,526 s each on 16 vCPUs (AMD EPYC).", "r²SCAN relaxation of the stack in our DFT code, 10 runs (360 atoms): 219 to 447 s each on 16 vCPUs (AMD EPYC)."]}